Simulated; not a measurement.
{"what": "The least recoil energy that knocks Cl off a surface, as in sputtering and in the ion step of plasma atomic layer etching", "surface": "a rearranged form of amorphous SiO₂ with free OH, then modified (added HCl: 1 in the cell, or 0.7 per nm²)", "kick": "It's given to the Cl atom, along the outward normal.", "series": "Other records change the material, its ending, the modifier, its coverage, the kicked atoms or the angle.", "method": "Born–Oppenheimer molecular dynamics in plane-wave PAW DFT, with r²SCAN in VASP, a cutoff of 400 eV and no dipole correction. It has Γ alone, Gaussian smearing of 0.08 eV, whose free energy it follows, and the PAW files Cl, H, O and Si.", "search": "The kicked atoms are given one common velocity, and the rest start still, at 0 K. Velocity Verlet moves them on VASP's forces, with no thermostat and a time step that keeps each move under about 0.1 Å. As bonds stretch, the electrons are solved again from spin-polarised starts, and a lower state is taken. A trial near the threshold then goes back to about where that state became the lower. The energy that it still gains is added to the outward motion of the kicked atoms and their ligands. A trial ends once the leading atom has turned back, or has come clear, with whatever it carries, by 2.5 Å more than the covalent radii's sum and at least 4 Å, or by 0.8 Å less once it's over the whole slab and pulled by under 0.2 eV/Å. One that does neither in 1.6 ps or 700 steps, or that nears the slab's next image, counts as not leaving. One that is clear counts as leaving if it has energy to spare. That is its kinetic energy along the normal, less the binding that remains and the numerical drift of the total energy, of which a hot molecule, or one with atoms that weren't kicked, is charged only its rise's share. The binding comes from the slab and the fragment calculated apart, each neutral and as it stands. Kicks are tried until one that takes it off and one that doesn't lie within 6%. That assumes that a stronger kick never does less, which can fail where the atom runs into others or can take them with it. Where that seemed likely, a weaker kick was tried too.", "limits": "This is one site and one direction, and counts only the first flight. What leaves is taken to be neutral, and the electrons stay in their lowest state that was found. Their total spin is free to change, which a real flight may be too quick for, and would then cost more. There are no vibrations, which would spread the threshold, and no spin–orbit coupling, which would lower it for a heavy open-shell atom. It isn't the ion energy at which sputtering begins, since an ion passes on only part of its energy, and that has to be turned outwards.", "check_against_measurements": "Three thresholds in r²SCAN were checked against electron-beam damage. A threshold's largest part is the energy to free an atom, which was checked by 24 elements' cohesive energies, without zero-point or spin–orbit terms. In r²SCAN those are a mean of 0.36 eV (6%) off, and the differences between elements 0.51 eV (25%), of which 94% have the right sign. The three thresholds meet the marks that were set beforehand, and those differences miss theirs, of 20%. Neither check has a surface of this sort, so it's unchecked.", "slab": "ClH₉O₅₈Si₂₉, over 145 Å². The slab was cut from a glass that the learned potential PET-MAD-S 1.6 quenched from the melt, and that r²SCAN+rVV10 relaxed to zero stress. Its lower part is held, and the cut bonds there are capped with H or OH. That potential chose which silanols to condense, and annealed the top, and r²SCAN+rVV10 then chose among several forms. This is one patch of 1.5 nm² of one glass, whose sites differ from each other and from other patches'. It has strained small rings, and hollows about 5 Å deep. Its two silanols are a vicinal pair, with no hydrogen bond. One top Si is strongly flattened, and may be unusually reactive. All that, and any count in its name, describes the surface as it was first made. A further search with nothing added, on learned potentials and then in DFT, found a rearranged form, which is the start here. Its energy against the first, in eV a cell, is -2.41 in r²SCAN+rVV10, -2.19 in RPBE and -2.13 in rev-vdW-DF2. Back bonds broken: 4 Si–O. New ones: 4 Si–O. Pairs of tetrahedra that share an edge, which may be unusually reactive: 1, against 0 at first. A real surface needn't have this form. The modified layer is the lowest, in r²SCAN+rVV10 in our DFT code, of those that learned potentials proposed after 3,380 trial structures. A plasma leaves a layer that is less ordered, and often thicker. Its lattice is r²SCAN+rVV10's, from our DFT code. Its free atoms were relaxed in r²SCAN in VASP, to a largest force of 0.03 eV/Å.", "threshold_in_r²SCAN": {"eV": 6.58, "between_eV": [6.546, 6.906], "found": "where the spare energy vanishes, by interpolation", "the_Cl_leaves_just_above_it_as": "Cl", "ratio_to_the_frozen_removal_energy": 1.31}, "the_kicked_atoms": {"about": "In r²SCAN, before the kick. Bonds are judged by distance, up to 1.25 times the covalent radii's sum, but none is counted between a compound's cations, and only one for an H on a non-metal. Bader's charges scatter by about 0.1 e between like atoms.", "kicked_mass_Da": 35.5, "depth_of_the_Cl_under_the_highest_atom_Å": 0.33, "bonds_to_the_rest_Å": {"Cl–Si": [2.02]}, "Bader_charges_e": {"the_kicked_Cl": -0.75, "mean_of_the_atoms_that_hold_it": {"Si": 3.15}}, "the_slab's_gap_on_these_k_points_eV": 6.35}, "frozen_removal_energy": {"about": "The energy to take the kicked atoms far away with every atom frozen, theirs and the slab's, as single points on the r²SCAN structure. The slab and the free atoms are each neutral, and each the lowest that a few starting spins led to. The other methods start from r²SCAN's electronic states, and only rVV10 has long-range dispersion. Nothing relaxes, so it's more than a desorption energy.", "eV": {"r²SCAN": 5.04, "r²SCAN+rVV10": 5.12, "PBEsol": 5.28, "RPBE": 4.74, "HSE06": 5.02}, "the_methods": "agree that it costs energy", "spread_eV": 0.53, "spread_%_of_r²SCAN's": 10.6, "moments_in_r²SCAN_μB": {"free Cl": 1, "the slab that is left": 1.0}}, "trials_in_r²SCAN": [{"kick_eV": 6.546, "outcome": "Cl comes clear, but would fall back", "after_fs": 126, "steps_calculated": 90, "highest_rise_Å": 3.43, "kinetic_energy_along_the_normal_eV": 0.24, "binding_that_remains_eV": 0.24, "spare_eV": -0.03, "gained_by_changes_of_spin_state_eV": 0.03, "drift_of_the_total_energy_%_of_the_kick": 0.5}, {"kick_eV": 6.906, "outcome": "Cl leaves", "after_fs": 106, "steps_calculated": 77, "highest_rise_Å": 3.55, "kinetic_energy_along_the_normal_eV": 0.68, "binding_that_remains_eV": 0.29, "spare_eV": 0.35, "gained_by_changes_of_spin_state_eV": 0.02, "drift_of_the_total_energy_%_of_the_kick": 0.6}, {"kick_eV": 7.35, "outcome": "Cl leaves", "after_fs": 96, "steps_calculated": 68, "highest_rise_Å": 3.66, "kinetic_energy_along_the_normal_eV": 1.21, "binding_that_remains_eV": 0.33, "spare_eV": 0.84, "gained_by_changes_of_spin_state_eV": 0.04, "drift_of_the_total_energy_%_of_the_kick": 0.6}], "the_slowest_flight_that_left": {"about": "In r²SCAN, after the kick of 6.906 eV. The rise, the kinetic energy and the pull are along the normal, for the centre of mass of the kicked atoms with any ligands that hung on them, less any that have broken away. Their moment is that within the PAW spheres, which hold only part of it.", "columns": ["fs", "rise_Å", "kinetic_energy_eV", "the_cell's_potential_energy_eV", "pull_back_eV_per_Å", "moment_μB"], "rows": [[8.74, 0.52, 6.09, 0.77, 2.58, 0.0], [17.74, 1.01, 4.7, 1.96, 2.97, 0.0], [29.74, 1.56, 3.13, 3.27, 2.69, 0.0], [41.74, 2.01, 2.02, 4.16, 2.24, 0.0], [59.74, 2.53, 1.25, 4.81, 1.03, 0.42], [80.74, 3.03, 0.87, 5.32, 0.54, 0.45], [104.74, 3.52, 0.69, 5.45, 0.22, 0.54]], "hardest_pull_eV_per_Å": 2.97, "at_a_rise_of_Å": 1.01, "as_Cl_comes_clear": {"angle_from_the_normal_deg": 38, "kinetic_energy_of_its_sideways_motion_eV": 0.43, "kinetic_energy_of_the_slab_eV": 0.39, "largest_move_of_an_atom_of_the_slab_Å": 0.46}}, "least_energy_of_a_particle_that_could_give_the_kick": {"about": "By the kinematics of one elastic head-on collision, from the r²SCAN threshold. They hold only for one direct hit from behind the atom, as by an electron that has crossed a thin foil, and aren't thresholds for a plasma's ions.", "an_ion_eV": {"He": 18.0, "Ne": 7.11, "Ar": 6.6, "Kr": 7.87, "Xe": 9.82}, "an_electron_keV": 97.0}, "tests_of_the_method": {"The frozen removal energy in r²SCAN on a shifted 2×2 mesh": {"eV": 5.04, "difference_eV": 0.0, "difference_%": 0.0}}, "structure": {"about": "In Å, with atoms counted from 0.", "cell": [[12.048, 0.0, 0.0], [-0.184, 12.041, 0.0], [0.0, 0.0, 24.2]], "symbols": ["O", "Si", "Si", "Si", "O", "Si", "O", "O", "O", "O", "O", "O", "O", "O", "O", "O", "Si", "Si", "Si", "Si", "Si", "O", "O", "O", "O", "O", "H", "H", "O", "O", "H", "H", "H", "H", "Si", "Si", "O", "O", "O", "O", "Si", "O", "O", "Si", "O", "Si", "O", "Si", "O", "Si", "Si", "Si", "O", "O", "O", "Si", "Si", "O", "Si", "O", "Si", "Si", "Si", "Si", "O", "O", "O", "O", "Si", "Si", "Si", "Si", "O", "O", "O", "O", "O", "O", "O", "O", "O", "O", "O", "O", "O", "O", "O", "O", "O", "O", "O", "O", "O", "Cl", "H", "H", "H"], "positions": [[8.161, 3.645, 3.092], [6.606, 3.958, 3.436], [6.571, 8.685, 3.449], [0.771, 0.764, 3.654], [7.192, 10.182, 3.744], [9.444, 3.98, 4.027], [5.076, 8.57, 4.086], [7.549, 7.546, 4.092], [5.941, 2.668, 4.148], [2.237, 0.405, 4.21], [6.488, 5.182, 4.481], [9.145, 0.083, 4.704], [11.695, 0.874, 4.784], [9.067, 5.368, 4.81], [3.884, 10.753, 4.875], [9.703, 2.679, 4.951], [7.654, 6.183, 4.968], [7.948, 10.878, 5.0], [10.2, 1.178, 5.301], [4.285, 9.267, 5.312], [3.326, 0.06, 5.346], [8.806, 9.659, 5.647], [2.968, 8.441, 5.835], [6.863, 11.426, 6.101], [5.329, 9.28, 6.562], [2.308, 11.819, 6.685], [5.891, 4.253, 2.189], [6.495, 8.504, 2.0], [0.771, 2.226, 2.933], [0.269, 11.59, 2.618], [10.634, 4.226, 3.212], [2.94, 4.14, 3.884], [1.397, 2.37, 2.221], [11.44, 11.547, 2.236], [2.817, 4.263, 5.37], [5.297, 2.574, 5.646], [4.483, 1.164, 5.667], [2.816, 5.86, 5.552], [4.206, 3.706, 5.973], [7.419, 6.573, 6.503], [2.824, 7.036, 6.639], [6.474, 2.934, 6.725], [10.272, 0.98, 6.895], [9.433, 9.718, 7.139], [11.037, 9.897, 7.22], [1.22, 3.174, 7.827], [9.019, 8.329, 7.811], [7.262, 11.631, 7.67], [9.078, 3.117, 7.674], [5.082, 8.359, 7.906], [7.863, 7.221, 7.898], [7.517, 2.725, 7.943], [1.463, 6.819, 7.493], [7.447, 1.122, 8.125], [8.712, 10.949, 7.899], [2.095, 0.213, 8.202], [11.805, 10.205, 8.618], [6.289, 10.89, 8.721], [0.974, 6.037, 8.837], [0.947, 9.151, 8.936], [3.685, 10.32, 10.002], [6.689, -1.138, 10.343], [1.396, 8.502, 10.375], [10.647, 8.849, 11.014], [4.173, 7.04, 7.566], [10.699, 9.947, 9.791], [8.596, 6.116, 8.795], [1.616, 3.555, 6.269], [10.272, 2.072, 8.09], [8.138, 3.858, 10.671], [9.936, 6.054, 9.72], [9.038, 1.013, 10.865], [11.695, 2.836, 8.04], [2.96, 11.573, 9.251], [4.243, 9.207, 8.973], [7.447, -2.484, 10.893], [6.501, 7.854, 8.537], [8.5, 2.458, 11.384], [2.061, 1.846, 8.292], [7.23, 3.52, 9.335], [-0.659, 5.982, 8.973], [0.606, -0.359, 8.551], [10.028, 0.365, 11.943], [9.983, 7.411, 10.619], [1.521, 4.498, 8.747], [9.892, 1.351, 9.492], [1.626, 6.907, 10.073], [12.208, 8.627, 11.429], [7.693, 0.068, 10.716], [9.566, 4.661, 10.491], [4.949, 10.902, 10.87], [2.637, 9.423, 10.896], [9.778, 9.514, 12.209], [6.956, 4.976, 11.875], [8.816, 9.458, 12.04], [7.108, -3.33, 10.568], [10.041, -0.593, 12.113]], "held_atoms": [0, 1, 2, 3, 4, 5, 6, 7, 8, 9, 10, 11, 12, 13, 14, 15, 16, 17, 18, 19, 20, 21, 22, 23, 24, 25, 26, 27, 28, 29, 30, 31, 32, 33], "kicked_atoms": [93], "direction_of_the_kick": [0, 0, 1], "moves_of_over_0.2_Å_by_the_end_of_the_trial_at_6.906_eV": {"O 41": [-0.11, 0.03, 0.17], "O 42": [-0.15, 0.15, 0.02], "O 48": [-0.11, 0.11, 0.2], "Si 69": [-0.05, -0.09, 0.27], "Si 70": [-0.1, 0.07, 0.2], "O 77": [0.19, -0.03, 0.22], "O 79": [-0.05, -0.14, 0.28], "O 80": [-0.07, -0.14, 0.31], "O 89": [-0.23, 0.19, 0.34], "Cl 93": [0.96, -0.89, 3.55], "H 94": [0.08, 0.02, 0.21]}}, "run_times": ["r²SCAN relaxation in VASP (97 atoms): 1,068 s on 16 vCPUs (AMD EPYC).", "single point in VASP (r²SCAN), 7 runs (96 to 97 atoms): 95 to 526 s each on 16 vCPUs (AMD EPYC, Intel Xeon).", "single points of a free atom or molecule in VASP, in several spin states (r²SCAN) (1 atoms): 31 s on 16 vCPUs (AMD EPYC).", "a leg of a r²SCAN trajectory in VASP, 5 runs (97 atoms): 2,761 to 4,738 s each on 16 vCPUs (AMD EPYC, Intel Xeon).", "single points in VASP (r²SCAN, r²SCAN+rVV10, PBEsol, RPBE), 2 runs (96 to 97 atoms): 228 to 380 s each on 16 vCPUs (AMD EPYC).", "single points of a free atom or molecule in VASP, in several spin states (r²SCAN, r²SCAN+rVV10, PBEsol, RPBE) (1 atoms): 41 s on 16 vCPUs (AMD EPYC).", "r²SCAN single point in VASP, with Bader's charges by critic2 (97 atoms): 188 s on 16 vCPUs (AMD EPYC).", "single points in VASP (r²SCAN, HSE06), 2 runs (96 to 97 atoms): 666 to 945 s each on 16 vCPUs (AMD EPYC).", "single points of a free atom or molecule in VASP, in several spin states (r²SCAN, HSE06) (1 atoms): 42 s on 16 vCPUs (Intel Xeon)."]}